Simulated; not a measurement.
{"formula": "Nb2MoMn", "space_group": "Pmma", "property": "Bader charges", "method": {"name": "r²SCAN, with Bader's analysis of the density", "program": "our DFT code", "known_error": "In our tests on over 100 crystals, our DFT code's and VASP's mean charges of an element differed by 0.01 e in the median, and by about 0.3 e at most, in perchlorates, where our DFT code's match a calculation with all the electrons."}, "notes": ["Sites are numbered by element in the order of the structure's list, and are given only where an element's atoms differ by 0.05 e or more.", "A Bader charge is not an oxidation state: in a salt it's usually smaller, and in an alloy it also counts how the atoms share the space.", "Our own script averages the atoms' charges, and gives any maximum of the density on a bond between two like atoms of a non-metal or metalloid to those atoms.", "Electrons between the atoms, as in an electride, count as an atom's unless the density has a maximum there.", "The remaining notes are on the crystal's structure and ground state.", "r²SCAN can give a metal moments that are too large, or that the real one lacks, and can choose the wrong order."], "values": {"mean_charges_e": {"Nb": 0.55, "Mo": -0.65, "Mn": -0.46}, "charges_of_unlike_sites_e": {"Nb1": 0.52, "Nb2": 0.59}, "mean_basin_volumes_Å3": {"Nb": 15.5, "Mo": 18.2, "Mn": 15.0}}, "structure": {"cell": {"a": 4.44, "b": 3.215, "c": 8.994}, "sites": [["Nb", "2e", 0.25, 0, 0.1233], ["Nb", "2e", 0.25, 0, 0.6249], ["Mo", "2f", 0.25, 0.5, 0.3688], ["Mn", "2f", 0.25, 0.5, 0.8829]], "relaxed_in": "r²SCAN", "starting_structure": "a calculated one from the Alexandria database"}, "ground_state": {"method": "r²SCAN", "program": "our DFT code", "energy_above_hull_meV_per_atom": 67, "magnetic_order": "antiferromagnetic"}, "run_times": {"this_property": ["Our DFT code, r²SCAN single point with Bader charges (16 atoms, 352 k-points, spin-polarised): 94 s on 16 vCPUs (AMD EPYC)."]}}